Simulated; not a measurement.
{"formula": "Ba3In2O4S2", "space_group": "I4/mmm", "property": "orbital make-up of the electronic states", "method": {"name": "r²SCAN, with Löwdin's projections of the states", "program": "our DFT code", "known_error": "In our tests on 61 crystals, our DFT code and VASP agreed within 0.05 eV on a centre and 1 point on a share nine times in ten, but another choice of orbitals often changes a share by 10 to 60% of itself, and typically moves a centre by 0.1 eV, or by 0.3 for an early metal's d and 0.7 for a metal's p."}, "notes": ["Our DFT code projects the states on free atoms' orbitals, made orthogonal by Löwdin's method, and our own script averages over energy, so counts and shares are approximate.", "A shell's centre is the mean energy of the middle 80% of its filled states, over all its element's atoms, and its marks are the means around their 10% and 90% points. Its count includes its share of the bonds, so a formally empty shell has one too.", "What a shell has below the lowest energy that is counted, as in the 2s bands of N, O and F, is left out, so its count can be short.", "Energies are from the valence-band top, and states are counted down to −12 eV, or −17 for Ba 5p and In 5s. A shell may have gaps between its marks, so its centre is a mean and needn't be a level. Weight in a distant band can pull a mark far out, and the centre too.", "The shares of the highest filled and the lowest empty state are means over any states that are degenerate with them. Those within 0.3 eV can differ, since a flatter band nearby can outweigh that state.", "The rest of the states lies in shells that aren't named, such as most elements' outer s, or in no orbital, as between the atoms. Most metals' empty p shells aren't projected on, so their neighbours' counts and shares take in part of that weight.", "The empty d shell of Ba is projected on for the shares, and not for the counts.", "The d shell of Ba is wide enough to take in part of the neighbours' states, so its weight in the filled states can be too high.", "These states are calculated without spin–orbit coupling, which would split Ba 5p and In 5p.", "The remaining notes are on the crystal's structure and ground state.", "The gap of an oxide of Zn, Cd, In or tetravalent Sn in r²SCAN is often half the real one."], "values": {"filled_shells": {"Ba 5p": {"electrons_per_atom": 5.9, "centre_eV": -11.07, "lower_mark_eV": -11.9, "upper_mark_eV": -9.9}, "In 5s": {"electrons_per_atom": 0.7, "centre_eV": -5.19, "lower_mark_eV": -9.2, "upper_mark_eV": -3.5}, "In 5p": {"electrons_per_atom": 0.9, "centre_eV": -3.11, "lower_mark_eV": -8.6, "upper_mark_eV": -1.5}, "O 2p": {"electrons_per_atom": 5.1, "centre_eV": -1.8, "lower_mark_eV": -4.1, "upper_mark_eV": -0.8}, "S 3p": {"electrons_per_atom": 5.2, "centre_eV": -1.1, "lower_mark_eV": -2.9, "upper_mark_eV": -0.3}}, "shares_within_0.3_eV_of_the_valence_band_top_percent": {"S 3p": 82, "O 2p": 8, "Ba 5d": 4, "In 5p": 1, "the rest": 5}, "shares_within_0.3_eV_of_the_conduction_band_bottom_percent": {"In 5s": 32, "S 3p": 13, "O 2p": 13, "In 5p": 10, "Ba 5d": 7, "the rest": 26}, "shares_of_the_highest_filled_state_percent": {"S 3p": 91, "O 2p": 5, "the rest": 4}, "shares_of_the_lowest_empty_state_percent": {"In 5s": 34, "S 3p": 11, "In 5p": 9, "O 2p": 8, "Ba 5d": 7, "the rest": 31}}, "structure": {"cell": {"a": 4.322, "c": 23.701}, "sites": [["Ba", "2a", 0, 0, 0], ["Ba", "4e", 0, 0, 0.1665], ["In", "4e", 0, 0, 0.4091], ["O", "8g", 0, 0.5, 0.0753], ["S", "4e", 0, 0, 0.3045]], "relaxed_in": "r²SCAN", "starting_structure": "a calculated one from the Alexandria database"}, "ground_state": {"method": "r²SCAN", "program": "our DFT code", "energy_above_hull_meV_per_atom": 83, "magnetic_order": "none"}, "notes_on_the_results": {"notes": ["The highest energy at which Ba 5p holds most of the states is −10.36 eV, with no empty range between that and the next filled states."]}, "run_times": {"this_property": ["Our DFT code, r²SCAN single point with density of states, 2 runs (11 atoms, 7×7×7 k-mesh, 13×13×13 k-mesh for the density of states): 20 to 23 s each on 16 vCPUs (AMD EPYC).", "Of these, the runs added for the analysis of the shells (methods run: r²SCAN) used 6.1 vCPU-minutes.", "Of these, the runs added for the analysis of the band edges (methods run: r²SCAN) used 5.3 vCPU-minutes.", "A calculation may also rest on runs that weren't added for it."]}}